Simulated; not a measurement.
{"formula": "MgMnRh2", "space_group": "Fm-3m", "property": "relaxed structure and formation energy", "method": {"name": "r²SCAN", "program": "dft", "known_error": "On magnetic metals in our tests, it missed measured formation enthalpies by 0.08 eV per atom and volumes by 2% on average. Its competing phases and elements may have used any of our builds. Put on one zero, their energies agreed within 0.13 meV per atom in nine of ten, but about one magnetic run in fifty ended in another state."}, "notes": ["A learned potential took the relaxation's first steps, and DFT finished it. No distortion of lower symmetry was looked for, except any that an order of spins or orbitals brings, so the crystal may be unstable against one.", "The hull is built from a list of measured and predicted phases of these elements, in the same method. Most of those were relaxed by a learned potential and then loosely by DFT, which in a few left the potential's cell as it was.", "In our tests the cohesive energies of 22 transition metals missed by 0.4 eV per atom on average, and a compound carries its elements' errors in proportion.", "The states at the Fermi level are averaged over about 0.1 eV.", "The formation energy is relative to hcp Mg, antiferromagnetic δ-Mn (lower in r²SCAN than its usual form) and fcc Rh.", "The relaxed crystal is itself among the listed phases, one from the Materials Project.", "r²SCAN can give a metal moments that are too large, or that the real one lacks, and can choose the wrong order."], "structure": {"cell": {"a": 6.103}, "sites": [["Mg", "4a", 0, 0, 0], ["Mn", "4b", 0.5, 0.5, 0.5], ["Rh", "8c", 0.25, 0.25, 0.25]], "relaxed_in": "r²SCAN", "before_relaxation": {"source": "a calculated one from the Open Quantum Materials Database", "space_group": "Fm-3m", "cell": {"a": 6.124}, "sites": [["Mg", "4a", 0, 0, 0], ["Mn", "4b", 0.5, 0.5, 0.5], ["Rh", "8c", 0.25, 0.25, 0.25]]}}, "values": {"formation_energy_eV_per_atom": -0.469, "energy_above_hull_meV_per_atom": 0, "cohesive_energy_eV_per_atom": 4.42, "band_gap_eV": 0.0, "states_at_fermi_level_per_eV_per_atom": 0.53, "unenhanced_sommerfeld_coefficient_mJ_per_K2_per_mol_of_atoms": 1.25, "density_g_per_cm3": 8.33, "volume_Å3_per_atom": 14.21, "magnetic_order": "antiferromagnetic", "kind_of_order_is_decided_in_this_method": true, "net_moment_μB_per_formula_unit": 0.0, "dimensions_of_bonding": 3, "is_polar": false, "nearest_neighbours_Å": {"Mg–Rh": 2.64, "Mn–Rh": 2.64}, "neighbours": {"Mg": "8 Rh at 2.64 Å and 6 Mn at 3.05 Å", "Mn": "8 Rh at 2.64 Å and 6 Mg at 3.05 Å", "Rh": "4 Mn at 2.64 Å, 4 Mg at 2.64 Å and 6 Rh at 3.05 Å"}, "lowest_mixture_of_other_formulas": [{"formula": "Mg2MnRh3", "space_group": "Cmmm", "share_of_atoms": 0.643, "formation_energy_eV_per_atom": -0.474, "structure_is_by_analogy": true}, {"formula": "MgMn4Rh5", "space_group": "P4/mmm", "share_of_atoms": 0.357, "formation_energy_eV_per_atom": -0.437, "structure_is_by_analogy": true}], "energy_above_that_mixture_meV_per_atom": -9}, "notes_on_the_results": {"notes": ["Another structure of this formula, one from OQMD in space group P4/mmm, lies 1 meV per atom above the crystal, which counts as a tie, and has nearly the same volume."]}, "run_times": {"relaxation_and_ground_state": ["The learned potential PET-OMat, first guess at the structure, which DFT may not use (4 atoms): 10 s on 4 vCPUs (AMD EPYC).", "r²SCAN single point, 6 runs (spin-polarised): from 6 s (4 atoms, 8×8×8 k-mesh, light settings) to 23 s (16 atoms, 128 k-points, light settings) on 4 vCPUs (Intel Xeon), summing to 71 s.", "r²SCAN single point (8 atoms, 864 k-points, spin-polarised): 10 s on 16 vCPUs (Intel Xeon).", "r²SCAN relaxation (4 atoms, 9×9×9 k-mesh, spin-polarised, 5 steps): 9 s on 4 vCPUs (Intel Xeon).", "r²SCAN relaxation, 2 runs (spin-polarised): 8 s (8 atoms, 392 k-points, 5 steps) and 10 s (4 atoms, 15×15×15 k-mesh, 4 steps) on 16 vCPUs (Intel Xeon).", "r²SCAN single point with band energies (8 atoms, 864 k-points, bands at 213 k-points, spin-polarised): 16 s on 16 vCPUs (Intel Xeon).", "Together these used 18 vCPU-minutes."]}}